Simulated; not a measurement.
{"formula": "CoC34O4", "space_group": "R-3m", "property": "relaxed structure and formation energy", "method": {"name": "r²SCAN+rVV10", "program": "dft", "known_error": "On crystals of molecules or chains in our tests, it missed measured formation enthalpies by 0.07 eV per atom and volumes by 3% on average. Its competing phases and elements may have used any of our builds. Put on one zero, their energies agreed within 0.13 meV per atom in nine of ten, but about one magnetic run in fifty ended in another state."}, "notes": ["The hull is built from a list of measured and predicted phases of these elements, in the same method. Most of those were relaxed by a learned potential and then loosely by DFT, which in a few left the potential's cell as it was.", "In our tests the cohesive energies of 22 transition metals missed by 0.4 eV per atom on average, and a compound carries its elements' errors in proportion.", "The cohesive energy is relative to free atoms, and not to free molecules.", "A label such as C1 counts that element's sites, in the structure's order.", "Our list of phases has no other structure of this formula, so none was compared."], "structure": {"cell": {"a": 12.035, "c": 21.381}, "sites": [["Co", "6c", 0, 0, 0.0628], ["C", "6c", 0, 0, 0.1445], ["C", "18h", 0.0852, 0.9148, 0.9428], ["C", "18h", 0.1431, 0.8569, 0.588], ["C", "18h", 0.1672, 0.8328, 0.5273], ["C", "36i", 0.0015, 0.1184, 0.3486], ["C", "36i", 0.0137, 0.2216, 0.6122], ["C", "36i", 0.0138, 0.4095, 0.155], ["C", "36i", 0.0389, 0.4593, 0.0919], ["O", "6c", 0, 0, 0.1979], ["O", "18h", 0.14, 0.86, 0.9416]], "relaxed_in": "r²SCAN+rVV10", "before_relaxation": {"source": "a measured one from the Crystallography Open Database", "space_group": "R-3m", "cell": {"a": 12.227, "c": 21.337}, "sites": [["Co", "6c", 0, 0, 0.0633], ["C", "6c", 0, 0, 0.1476], ["C", "18h", 0.0854, 0.9146, 0.9424], ["C", "18h", 0.1427, 0.8573, 0.5853], ["C", "18h", 0.1648, 0.8352, 0.5258], ["C", "36i", 0.0012, 0.1162, 0.3478], ["C", "36i", 0.0133, 0.2188, 0.6125], ["C", "36i", 0.019, 0.4129, 0.1553], ["C", "36i", 0.0448, 0.4642, 0.0897], ["O", "6c", 0, 0, 0.2006], ["O", "18h", 0.1392, 0.8608, 0.9418]]}}, "values": {"formation_energy_eV_per_atom": 0.171, "energy_above_hull_meV_per_atom": 407, "cohesive_energy_eV_per_atom": 6.97, "band_gap_eV": 1.27, "gap_is_direct": false, "least_direct_gap_eV": 1.29, "density_g_per_cm3": 1.97, "volume_Å3_per_atom": 11.46, "magnetic_order": "none", "dimensions_of_bonding": 0, "is_polar": false, "nearest_neighbours_Å": {"C–O": 1.14, "C–C": 1.39, "Co–C": 1.75}, "neighbours": {"Co": "4 C (1 at 1.75 and 3 at 1.78 Å) and 1 Co at 2.69 Å [CoC₄, with angles of 94 and 120°]", "C1 and C2": "1 O at 1.14 Å and 1 Co at 1.75 to 1.78 Å (O–C–Co 175 to 180°)", "C3, C4, C5, C6, C7 and C8": "3 C at 1.39 to 1.45 Å", "O1 and O2": "1 C at 1.14 Å"}, "lowest_mixture_of_other_formulas": [{"formula": "C", "share_of_atoms": 0.833}, {"formula": "CoCO3", "space_group": "R-3c", "share_of_atoms": 0.128, "formation_energy_eV_per_atom": -1.426, "structure_is_from": "the Materials Project"}, {"formula": "CO2", "space_group": "Pa-3", "share_of_atoms": 0.038, "formation_energy_eV_per_atom": -1.384, "structure_is_from": "the Materials Project"}], "energy_above_that_mixture_meV_per_atom": 407}, "measured": ["Measured at 90 K: a = 12.227 Å and c = 21.337 Å (Garcia et al., Chemical Communications, 2009; COD 7105065). The relaxed volume is 2.9% smaller. In the measured cell, the relaxed fractional coordinates put every atom within 0.09 Å of its measured place.", "Measured: volume 11.81 Å³/atom (90 K, diffraction)."], "notes_on_the_results": {"notes": ["DFT reaches this structure both by itself and after a learned potential has taken the relaxation's first steps. No distortion of lower symmetry was looked for, except any that an order of spins or orbitals brings, so the crystal may be unstable against one.", "The strongest bonds, judged by their lengths, form separate C₆₀ and Co₂C₈O₈ groups, and the shortest contact between those is C–O at 3.11 Å.", "The formation energy is relative to ferromagnetic fcc Co (lower in r²SCAN+rVV10 than its usual form), graphite and O₂ molecules.", "The relaxed crystal is itself among the listed phases, and the Materials Project or the COD lists a sample in its space group.", "No moments survive from a start with parallel spins.", "The band gap is indirect, from the zone-boundary point k = (0, 0, 1.5) to the zone-boundary point k = (0, 0.5, 1). The least direct gap lies at the zone-boundary point k = (0, 0.5, 1). Here k is in the reciprocal axes of the conventional cell.", "In an intermetallic compound, boride, carbide or silicide of a transition metal, the gap in r²SCAN+rVV10 can be too wide as well as too narrow."]}, "run_times": {"relaxation_and_ground_state": ["The learned potential PET-OMat, first guess at the structure, which DFT may not use (78 atoms): 21 s on 4 vCPUs (AMD EPYC).", "r²SCAN+rVV10 single point, 4 runs (78 atoms, spin-polarised): from 9 s (9 k-points) to 31 s (3×3×3 k-mesh) on 16 vCPUs, summing to 83 s.", "r²SCAN+rVV10 relaxation, 4 runs (78 atoms): from 17 s (3×3×3 k-mesh, 2 steps) to 29 s (50 k-points, 2 steps) on 16 vCPUs (Intel Xeon), summing to 93 s.", "r²SCAN+rVV10 single point with band energies, 2 runs (78 atoms, 3×3×3 k-mesh): 15 s (bands at 9 k-points) and 49 s (bands at 15 k-points) on 16 vCPUs (Intel Xeon).", "Together these used 65 vCPU-minutes."]}}